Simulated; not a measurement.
{"fragment": "RuCp2", "formula": "RuC10H10", "covered_by": "O*, 16 in the cell, or 10.1 a nm²", "abbreviations": {"Cp": "cyclopentadienyl, C5H5"}, "face": "Ru(0001)", "about": "Part of a network of reactions for the thermal atomic layer deposition of Ru on itself. The slab was cut from the crystal at rev-vdW-DF2's lattice (a = 2.711, c = 4.276 Å), and is 6.4 Å thick, with its lowest 50% of atoms held. In rev-vdW-DF2's tests of this slab with Cl, CO and an adatom, a finer k-mesh than the energies' moved an energy of adsorption by up to 0.01 eV (0.5%), a wider cell (where the site was the same) by 0.01 eV (0.6%), and more held layers by 0.07 eV (3.3%), where the percentages are of those energies' mean size.", "method": "Plane-wave PAW DFT in our DFT code. rev-vdW-DF2 made the structures and vibrations, from starts that learned potentials proposed, and r²SCAN+rVV10, optB88-vdW and RPBE are single points on those structures. optB88-vdW is close kin to rev-vdW-DF2, so their agreement shows little. RPBE has no dispersion, so it binds large fragments too weakly, to the slab and to each other. A star marks what is adsorbed. Energies are electronic, with no zero-point energy unless they say so. PET-MAD ran with D3 dispersion. The slab is Ru100, with its lowest 50 atoms held, in a cell of 1.59 nm² by 27.5 Å, with a dipole correction. Its k-mesh is 2×2 shifted for structures and 3×3 shifted for energies, which are extrapolated from a Gaussian smearing of 0.2 eV. Each energy had a search for lower electronic states. rev-vdW-DF2's also tested for a magnet, and the other methods have spin only where it found one. In a bond or a structure the slab's atoms are marked (s) and the layer's (l), and z is from the slab's highest atom under the layer alone. Atoms count as bonded within 1.22 times the sum of their covalent radii plus 0.1 Å, and hollows of different stacking aren't told apart. Wavenumbers are with the slab held still, so by the reduced mass the stretch of a bond to one of its atoms is too low, by up to about half where that atom is much the lighter. The layer is held still too, so the stretch of a heavy atom's bond to one of its light atoms can be several times too low. The layer's copies are spectators, and whatever the equation names is added to them. Every structure has that same count, which stay whole on the slab but are arranged anew, and its energy is taken against the layer alone, as its own search arranged it, which needn't be the lowest way. What is added can squeeze the spectators into the rest of a small cell, which can cost more than on a wide face at this coverage. Only a metal atom that is added, bare or in a complex, may bond to spectators, and not if one of its ligands is their like. Any other bond to one counts as another species, and so as another step. Whether such a layer would form, or last at a process's temperature, isn't tested here.", "the_layer_alone_in_rev-vdW-DF2": {"copies_by_their_bonds": {"O to 3 Ru": 16}}, "known_errors": ["Against 9 binding energies of H, O and small molecules on Ru, Rh and Ir, derived from measurements, the mean absolute error was 0.33 eV (29% of the mean size) in rev-vdW-DF2, 0.49 (43%) in r²SCAN+rVV10, 0.33 (29%) in optB88-vdW and 0.29 (25%) in RPBE. In rev-vdW-DF2, all of them were too strong. RPBE's error is mostly that of NH₃ and two alkanes, which it binds too weakly or not at all. In rev-vdW-DF2, 7 differences between them of over 0.2 eV (0.61 on average) were 25% off, and 100% had the right sign. So rev-vdW-DF2 missed our pass mark (0.2 eV and 25%, with differences under 50% off and 85% right in sign). Trends between faces are barely tested. No measured case had a halogen, a precursor or a large ligand, or was on Mo or a compound.", "In all 26 whole reactions that were checked against tabulated enthalpies (of metal halides, carbonyls and RuO₄), all four methods put the way from the gaseous precursor to the film too far uphill, by a mean 1.6 to 1.9 eV a molecule (47% to 57% of the mean size). Their spread doesn't show this error, and how it's shared among the steps is unknown.", "That check is of clean faces. Among spectators only two values were checked, water's binding among O on Ru and CO's barrier to burning among O on Rh (with 0.44 of a layer, against the measured 0.5), and the mean absolute error was 0.18 eV (20% of the mean size) in rev-vdW-DF2, 0.33 (37%) in r²SCAN+rVV10, 0.18 (21%) in optB88-vdW and 0.27 (30%) in RPBE. These are too few for a pass.", "A lower arrangement may exist. A fragment that is no step's reactant has seldom had such a start.", "Of 161 random states and tops on covered faces, a search twice as long from another seed found one lower by over 0.1 eV for 29 (18%), by 1.12 eV at most, and only a higher one for 25. It found one for 1 of the 2 that had none.", "In 14 random cases with no spin in the narrower cells, VASP's r²SCAN+rVV10 gave the saddles' heights over their two ends within 0.008 eV of this program's on average (1.0% of their mean size), and 0.04 eV at worst."], "search": "The learned potential PET-MAD relaxed 56 starts, and then 32 changes to the lowest. The starts brought the free molecule down onto the layer or into a hole in it, or took its poses from the clean face, so a lower form may lie behind a barrier. Another learned potential relaxed the lowest again. DFT relaxed 6 of the proposed structures.", "reaction": "RuCp2(g) → RuCp2*", "its_energy_eV": {"covered": {"rev-vdW-DF2": -1.02, "r²SCAN+rVV10": -1.3, "optB88-vdW": -1.17, "RPBE": 0.45, "range": "1.75 eV, 178% of their mean size (0.28 eV without RPBE)", "signs": "differ, but only by RPBE's"}, "clean": {"rev-vdW-DF2": -1.12, "r²SCAN+rVV10": -1.43, "optB88-vdW": -1.06, "RPBE": 0.53}}, "rise_from_the_clean_face_eV": {"rev-vdW-DF2": 0.1, "r²SCAN+rVV10": 0.13, "optB88-vdW": -0.11, "RPBE": -0.08, "range": "0.24 eV, 229% of their mean size (0.24 eV without RPBE)", "signs": "differ"}, "in_rev-vdW-DF2": {"bonded": "C to 1 Ru", "bonded_on_the_clean_face": "C to 1 Ru (×3)", "bonds_to_the_slab_Å": {"C20–Ru(s)": [2.31]}, "own_bonds_Å": {"Ru1–C2": 2.2, "Ru1–C4": 2.2, "C2–C4": 1.43, "Ru1–C6": 2.19, "C4–C6": 1.43, "Ru1–C8": 2.17, "C6–C8": 1.43, "Ru1–C10": 2.18, "C2–C10": 1.43, "C8–C10": 1.44, "Ru1–C12": 2.16, "Ru1–C14": 2.22, "C12–C14": 1.42, "Ru1–C16": 2.22, "C14–C16": 1.43, "Ru1–C18": 2.17, "C16–C18": 1.42, "Ru1–C20": 2.19, "C12–C20": 1.47, "C18–C20": 1.46, "C20–H21": 1.14}, "bader_charge_e": 0.35, "bader_charges_e": {"Ru1": 0.66, "C2": -0.09, "C4": -0.1, "C6": -0.1, "C8": -0.1, "C10": -0.1, "C12": -0.1, "C14": -0.08, "C16": -0.08, "C18": -0.1, "C20": -0.27}, "work_function_eV": {"the_layer_alone": 6.42, "with_it": 5.06}, "wavenumbers_cm-1": "25 31 47 52 64 93 131 166 180 321 372 381 396 432 456 496 564 580 583 615 788 797 802 804 813 819 819 833 834 863 879 891 902 963 982 988 993 1038 1042 1048 1050 1090 1099 1197 1241 1275 1333 1343 1350 1383 1396 1400 1401 2540 3129 3135 3140 3143 3149 3149 3156 3157 3164", "to_the_nearest_spectators_Å": ["H13–O(l) 2.43", "H19–O(l) 2.45", "H5–O(l) 2.46"], "structure_Å": "Ru1 0.00 0.00 4.17; C2 -1.03 -1.78 4.95; H3 -2.08 -2.00 4.77; C4 0.06 -2.20 4.14; H5 -0.03 -2.78 3.22; C6 1.28 -1.70 4.70; H7 2.28 -1.85 4.30; C8 0.93 -0.96 5.88; H9 1.63 -0.46 6.55; C10 -0.50 -1.01 6.04; H11 -1.07 -0.55 6.84; C12 1.04 1.47 2.97; H13 2.08 1.37 2.68; C14 0.56 2.14 4.13; H15 1.19 2.64 4.86; C16 -0.86 2.05 4.16; H17 -1.51 2.46 4.93; C18 -1.30 1.31 3.03; H19 -2.33 1.07 2.79; C20 -0.12 0.98 2.22; H21 -0.07 -0.09 1.83; Ru(s) -0.13 0.85 -0.08; O(l) 3.98 1.57 1.18; O(l) -2.79 -0.72 1.17; O(l) -1.38 -3.04 1.19"}, "run_times": ["a search for a fragment's layers with the learned potential PET-MAD (137 atoms): 3,325 s on 16 vCPUs (AMD EPYC).", "anneals by molecular dynamics, and relaxations with a learned potential, and not DFT (116 atoms): 103 s on one shared H100.", "relaxations with a learned potential, and not DFT, 2 runs (116 to 137 atoms): 1 to 2 s each on one shared H100.", "rev-vdW-DF2 relaxation of a slab in our DFT code, 10 runs (116 to 137 atoms): 72 to 1,570 s each on 16 vCPUs (AMD EPYC, Intel Xeon).", "rev-vdW-DF2 single point on a slab in our DFT code, with a search for lower electronic states, 4 runs (116 to 137 atoms): 77 to 1,288 s each on 16 vCPUs (AMD EPYC).", "a search for a fragment's poses with the learned potential PET-MAD (121 atoms): 428 s on 16 vCPUs (AMD EPYC).", "a search for a fragment's poses among spectators with the learned potential PET-MAD, 2 runs (137 atoms): 262 to 337 s each on 16 vCPUs (AMD EPYC).", "r²SCAN+rVV10 single point on a slab in our DFT code, with a search for lower electronic states, 2 runs (116 to 137 atoms): 572 to 1,497 s each on 16 vCPUs (AMD EPYC, Intel Xeon).", "optB88-vdW single point on a slab in our DFT code, with a search for lower electronic states, 2 runs (116 to 137 atoms): 109 to 210 s each on 16 vCPUs (AMD EPYC, Intel Xeon).", "RPBE single point on a slab in our DFT code, with a search for lower electronic states, 2 runs (116 to 137 atoms): 77 to 712 s each on 16 vCPUs (AMD EPYC, Intel Xeon).", "rev-vdW-DF2 force constants of an adsorbate by finite differences in our DFT code, 4 runs (137 atoms): 1,172 to 4,241 s each on 16 vCPUs (AMD EPYC, Intel Xeon)."]}